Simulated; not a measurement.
{"formula": "C21H14BrClN2", "space_group": "P-1", "property": "point defect", "of": {"defect": "Cl vacancy"}, "method": {"name": "r²SCAN+rVV10 supercell at one k-point, searched from several starting structures in PBEsol, corrected for its size, and set against HSE06's band edges", "program": "VASP 6.6.1, with our DFT code for the band edges and the permittivity, our DFT code for the search for higher spins, and pydefect 0.10.1 for the correction", "known_error": "Seven anion vacancies' levels were 0.6 eV from measured ones on average; formation energies were 0.5 eV off for Schottky and Frenkel pairs, nearly all in halides, and a like calculation of neutral oxygen vacancies was 0.8 eV off."}, "notes": ["Charges from +3 to −1 were calculated, in a supercell of 156 atoms whose images lie 10.3 Å apart. There, at one mean-value k-point, away from Γ, VASP relaxed eight defect structures with PBEsol, and then, with r²SCAN+rVV10, the best at each charge that the defect held. A relaxation stops, often at its first step in the second functional, once it is predicted to gain under 4 meV more in the first or 8 meV in the second, and that gain is counted. One that runs out of steps may have up to 50 meV left. The size correction (after Kumagai and Oba) uses a static permittivity of 2.6 to 4.2 by axis.", "The remaining notes are on the crystal's structure and ground state.", "In a crystal of molecules, the gap in r²SCAN+rVV10 was typically 35 to 45% narrower than by G₀W₀ in our tests."], "caution": "Some of these results are doubtful; see the notes after them.", "structure": {"cell": {"a": 5.809, "b": 8.802, "c": 16.182, "alpha": 85.43, "beta": 85.9, "gamma": 87.03}, "sites": [["C", "2i", 0.0049, 0.2645, 0.3325], ["C", "2i", 0.026, 0.6347, 0.2248], ["C", "2i", 0.0442, 0.0752, 0.851], ["C", "2i", 0.0648, 0.6368, 0.7327], ["C", "2i", 0.1664, 0.8447, 0.1353], ["C", "2i", 0.1757, 0.3395, 0.3689], ["C", "2i", 0.1865, 0.2877, 0.762], ["C", "2i", 0.19, 0.6022, 0.8778], ["C", "2i", 0.2029, 0.6991, 0.1734], ["C", "2i", 0.2205, 0.142, 0.8], ["C", "2i", 0.2253, 0.6608, 0.7952], ["C", "2i", 0.2276, 0.1691, 0.4968], ["C", "2i", 0.3092, 0.2844, 0.4392], ["C", "2i", 0.3352, 0.6365, 0.9375], ["C", "2i", 0.3536, 0.1161, 0.5635], ["C", "2i", 0.352, 0.7053, 0.4825], ["C", "2i", 0.413, 0.7529, 0.7735], ["C", "2i", 0.4392, 0.2132, 0.1676], ["C", "2i", 0.4362, 0.8213, 0.4272], ["C", "2i", 0.4813, 0.2709, 0.0858], ["C", "2i", 0.4795, 0.6538, 0.5493], ["H", "2i", 0.0509, 0.8496, 0.6519], ["H", "2i", 0.0446, 0.5322, 0.8965], ["H", "2i", 0.0719, 0.9614, 0.8807], ["H", "2i", 0.0626, 0.1214, 0.4896], ["H", "2i", 0.1906, 0.6555, 0.4728], ["H", "2i", 0.3028, 0.8957, 0.0947], ["H", "2i", 0.3031, 0.5937, 1.0017], ["H", "2i", 0.322, 0.3402, 0.7215], ["H", "2i", 0.2911, 0.0265, 0.6079], ["H", "2i", 0.2942, 0.1422, 0.1853], ["H", "2i", 0.3671, 0.636, 0.1644], ["H", "2i", 0.3851, 0.0808, 0.7896], ["H", "2i", 0.4154, 0.564, 0.5932], ["H", "2i", 0.4448, 0.7981, 0.7097], ["N", "2i", 0.0638, 0.4891, 0.2677], ["N", "2i", 0.2101, 0.4768, 0.3294], ["Br", "2i", 0.2896, 0.2184, 0.0029], ["Cl", "2i", 0.2735, 0.8916, 0.3454]], "relaxed_in": "r²SCAN+rVV10", "starting_structure": "a measured one from the Crystallography Open Database"}, "values": {"host_band_gap_eV": 4.02, "stable_charges": [0, -1], "further_charges_may_be_stable": true, "transition_levels": [{"charges": "0/-1", "above_valence_band_eV": 3.38, "below_conduction_band_eV": 0.63}], "formation_energy_with_fermi_level_at_valence_band_top_eV": {"0": 1.21, "-1": 4.6}, "formation_energy_with_fermi_level_in_mid_gap_eV": 1.21, "growth_for_these_energies": {"chemical_potentials_from_elements_at_0_K_eV": {"Cl": -1.92}, "in_equilibrium_with": ["the phases into which the crystal would decompose, in its place", "elemental C", "N₂ gas at 1000 K and 1 bar", "solid CH₄ from the Materials Project", "solid NH₄Cl from the Materials Project"]}, "opposite_growth": {"chemical_potentials_from_elements_at_0_K_eV": {"Cl": -1.72}, "in_equilibrium_with": ["the phases into which the crystal would decompose, in its place", "Br₂ gas at 1000 K and 1 bar", "elemental C", "solid CH₄ from the Materials Project", "solid NH₄Br from the Materials Project", "solid NH₄Cl from the Materials Project"], "adds_to_formation_energy_eV": 0.2}, "unpaired_electrons": {"0": 1, "-1": 0}, "capture_of_a_carrier": {"charge_before": -1, "captures": "hole", "zero_phonon_line_eV": 3.38, "relaxation_energy_eV": 0.57, "mean_phonon_energy_meV": 107, "huang_rhys_factor": null, "classical_barrier_to_nonradiative_capture_eV": 3.51, "emission_peak_if_radiative_eV": 2.82, "emission_width_at_300_K_eV": 0.59}}, "ground_state": {"method": "r²SCAN+rVV10", "program": "our DFT code", "energy_above_hull_meV_per_atom": 283, "magnetic_order": "none"}, "notes_on_the_results": {"notes": ["Aligned by the mean electrostatic potential, HSE06's valence-band top lies 0.35 eV below r²SCAN+rVV10's, and its conduction-band bottom 0.36 eV above r²SCAN+rVV10's, whose gap is 3.30 eV with the supercell's settings. Unless it is said below, a deep level stays put while those edges move, so its depth changes by that edge's shift.", "At a charge of 0, with one unpaired electron and 70% of the atoms' spin on one C, its nearest C (at first 1.74 Å away) moves about 0.05 Å outwards. At a charge of −1, its nearest C (at first 1.74 Å away) moves about 0.2 Å inwards.", "By these energies the crystal can't form from Br₂, Cl₂, H₂ and N₂ at 1000 K and 1 bar (−1.08 eV for Br, −1.20 eV for Cl, −0.71 eV for H and −1.03 eV for N), so, of the growths that its competing phases allow, the one that needs the least of those gases is taken, whether or not it is the best. These energies put the crystal 283 meV per atom above its competing phases of other formulas, so it is taken as level with them, which narrows the chemical potentials' range or fixes them.", "Where a closed shell's last filled and first empty orbitals lay close in energy and were at least partly localised, our DFT code relaxed it in r²SCAN+rVV10 both without spin and as a triplet. For the charge of +1, where they lay 0.05 eV apart, the triplet puts a hole into the valence band, and so isn't counted as a state of the defect; its total energy is 0.49 eV lower than the closed shell's. With the true, wider gap the defect might hold such a triplet, so the spin at +1 is unsure in r²SCAN+rVV10. For the charge of −1, where they lay 0.64 eV apart, the triplet puts an electron into the conduction band, and so isn't counted as a state of the defect; its total energy is 0.73 eV higher than the closed shell's. No state with opposed spins and no net moment was sought.", "For the charge of +1 the higher spin is passed over only for how its spread carriers are counted. With the true, wider gap the defect might hold them otherwise than in r²SCAN+rVV10, and that spin might then be the lower. So the energy at a charge of +1 turns on that, and isn't settled.", "At a charge of −1 the defect can capture a hole from the valence-band top, which frees 3.38 eV. The atoms then move, by 4.9 amu^½ Å in mass-weighted distance, and give 0.57 eV to phonons, so the emission peaks at 2.82 eV. Of that relaxation, 0.02 eV is the correction for the cell's size, mostly for the ions' polarisation beyond it. The motion and its forces are only those within the cell. By the forces that set off that motion, the phonons' mean energy is 107 meV, and so the Huang–Rhys factor is 5.3. That makes the band 0.58 eV wide at half its height in the cold, and 0.59 eV at 300 K. The two states' parabolas cross 3.5 eV up, which is the classical barrier to capture without light. Any error in HSE06's gap passes into these energies. Stiff modes rule the phonons' mean energy, and far softer ones the atoms' motion, so that Huang–Rhys factor can't be trusted. In our tests in GaN, this method's emission peaks were 0.15 to 0.9 eV too low.", "These numbers aren't settled, and are only for information. With the Fermi level at the valence-band top, the formation energy came out at 1.79 eV at a charge of +1.", "No growth is in equilibrium with so unstable a crystal. Its own atoms' chemical potentials are on average 0.28 eV higher than those that are used, and one element's may be many times that, which would shift the formation energies, but not the levels.", "HSE06 often makes so wide a gap too narrow, by a few tenths of an eV or, in the widest, by over 2 eV, so levels may lie further from one edge or both than is given, and one just inside the true gap may be missed. The edges' error also passes into the formation energies of charged states, and of those with a shallow or localised carrier.", "The remaining notes are on the crystal's structure and ground state.", "Its volume ends 7% smaller than in the measured structure from which it began. The calculation leaves out thermal and zero-point expansion."]}, "run_times": {"this_property": ["Our DFT code, r²SCAN single point, 2 runs (78 atoms): 12 s (12 k-points) and 40 s (56 k-points) on 16 vCPUs (Intel Xeon).", "Our DFT code, r²SCAN single point with band energies, 4 runs (78 atoms): from 16 s (24 k-points, bands at 4 k-points) to 74 s (12 k-points, bands at 59 k-points) on 16 vCPUs (Intel Xeon), summing to 2.6 min.", "Our DFT code, HSE06 single point with band energies (78 atoms, 8 k-points, bands at 4 k-points): 5.5 min on 32 vCPUs (Intel Xeon).", "Our DFT code, r²SCAN DFPT Γ-point phonons, permittivity and Born charges with their ground state (78 atoms, 12 k-points, further k-points of its own for the field's response): 4.8 min on 16 vCPUs (Intel Xeon).", "pydefect, finite-size charge corrections, 10 runs: 2 to 6 s each on 4 vCPUs, summing to 30 s.", "Our DFT code, r²SCAN+rVV10 relaxation of a supercell's atoms, to compare its spins, 4 runs (155 atoms, 1 k-point): from 3.0 min (4 steps) to 14 min (spin-polarised, 9 steps) on 4 vCPUs (Intel Xeon), summing to 30 min.", "Its runs, timed or not, include those on the perfect crystal, and any on an element, but not those behind its hull of competing phases."]}}